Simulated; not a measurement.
{"formula": "Ba2CaPt4Sn3", "space_group": "P-4m2", "property": "orbital make-up of the electronic states", "method": {"name": "r²SCAN, with Löwdin's projections of the states", "program": "our DFT code", "known_error": "In our tests on 61 crystals, our DFT code and VASP agreed within 0.05 eV on a centre and 1 point on a share nine times in ten, but another choice of orbitals often changes a share by 10 to 60% of itself, and typically moves a centre by 0.1 eV, or by 0.3 for an early metal's d and 0.7 for a metal's p."}, "notes": ["Our DFT code projects the states on free atoms' orbitals, made orthogonal by Löwdin's method, and our own script averages over energy, so counts and shares are approximate.", "A shell's centre is the mean energy of the middle 80% of its filled states, over all its element's atoms, and its marks are the means around their 10% and 90% points. Its count includes its share of the bonds, so a formally empty shell has one too.", "Energies are from the Fermi level, and states are counted down to −12 eV, or −17 for Ba 5p, Sn 5s and Sn 5p. A shell may have gaps between its marks, so its centre is a mean and needn't be a level. Weight in a distant band can pull a mark far out, and the centre too.", "Densities of states are of both spins, and are converged to about 5%, except beside narrow peaks and in dips. Those at the Fermi level are averaged over about 0.1 eV, so beside a steep edge they take in its tail.", "The rest of the states lies in shells that aren't named, such as most elements' outer s, or in no orbital, as between the atoms. Most metals' empty p shells aren't projected on, so their neighbours' counts and shares take in part of that weight.", "The empty d shells of Ba and Ca are projected on for the shares, and not for the counts.", "The d shells of Ba and Ca are wide enough to take in part of the neighbours' states, so their weight at the Fermi level can be too high.", "These states are calculated without spin–orbit coupling, which would split Ba 5p, Pt 5d and Sn 5p."], "values": {"filled_shells": {"Ba 5p": {"electrons_per_atom": 6.0, "centre_eV": -13.61, "lower_mark_eV": -13.7, "upper_mark_eV": -13.1}, "Pt 5d": {"electrons_per_atom": 9.3, "centre_eV": -3.09, "lower_mark_eV": -4.3, "upper_mark_eV": -1.9}, "Sn 5s": {"electrons_per_atom": 1.6, "centre_eV": -7.58, "lower_mark_eV": -8.9, "upper_mark_eV": -2.1}, "Sn 5p": {"electrons_per_atom": 3.1, "centre_eV": -2.95, "lower_mark_eV": -5.3, "upper_mark_eV": -0.3}}, "states_at_the_fermi_level_per_eV_per_atom": 0.61, "mean_states_per_eV_per_atom_in_ranges_from_the_fermi_level": {"−1.5 to 0 eV": 0.46, "−0.3 to 0 eV": 0.61, "0 to 0.3 eV": 0.53, "0 to 1.5 eV": 0.48}, "shares_at_the_fermi_level_percent": {"Sn 5p": 36, "Ba 5d": 22, "Pt 5d": 21, "Ca 3d": 6, "Sn 5s": 2, "the rest": 13}, "states_at_the_fermi_level_per_eV_per_atom_of_its_element": {"Ba 5d": 0.68, "Ca 3d": 0.35, "Pt 5d": 0.32, "Sn 5s": 0.045, "Sn 5p": 0.72}}, "structure": {"cell": {"a": 4.745, "c": 11.086}, "sites": [["Ba", "2g", 0, 0.5, 0.2633], ["Ca", "1a", 0, 0, 0], ["Pt", "1c", 0.5, 0.5, 0.5], ["Pt", "1d", 0, 0, 0.5], ["Pt", "2g", 0, 0.5, 0.8595], ["Sn", "1b", 0.5, 0.5, 0], ["Sn", "2g", 0, 0.5, 0.6162]], "relaxed_in": "r²SCAN", "starting_structure": "a calculated one from the Alexandria database"}, "ground_state": {"method": "r²SCAN", "program": "our DFT code", "energy_above_hull_meV_per_atom": 69, "magnetic_order": "none"}, "notes_on_the_results": {"notes": ["Within 1.5 eV of the Fermi level the density of states, per eV and atom and averaged over about 0.1 eV, is highest (0.64) at −0.05 eV. Within 1.5 eV of the Fermi level it is lowest (0.22) at −1.35 eV."]}, "run_times": {"this_property": ["Our DFT code, r²SCAN single point with density of states, 2 runs (10 atoms, 256 k-points, 1,176-point k-mesh for the density of states): 44 s each on 16 vCPUs (AMD EPYC).", "Of these, the runs added for the analysis of the shells (methods run: r²SCAN) used 12 vCPU-minutes.", "Of these, the runs added for the analysis of the Fermi level (methods run: r²SCAN) used 12 vCPU-minutes.", "A calculation may also rest on runs that weren't added for it."]}}